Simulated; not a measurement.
{"series": "Core levels of the products of the adsorption of CF2 on Si(100)", "what_changes": "how the surface is ended", "about": "These values are gathered from the members' own records, and the series may have further members that aren't given here. A pair of members is compared in the methods that have both. The methods disagree on it if two put it in opposite orders, each by more than any stated margin, and it's otherwise too close to tell if one is within that margin. Signs are counted likewise. A percentage is null where the mean size is within the margin. Agreement between methods doesn't show that they're right.", "quantities": [{"quantity": "C 1s binding energy from the clean face's vacuum level, in eV", "methods_and_checks": ["Plane-wave PAW DFT in VASP 6.6.1, as the difference of total energies with and without a core hole, corrected on a surface for the hole's periodic images. Each functional takes the same structure, which r²SCAN+rVV10 in our DFT code relaxed, mostly from a learned potential's proposal. Each element's binding energies are tied to one measured line, so the functionals' agreement on their size shows little, and it's their changes between members that test them. The runs have a frozen core, and on our test molecules r²SCAN's 2p shifts of Al, Si, P and S were on average 6 to 7% larger than all-electron PySCF's, by up to 0.6 eV, and some metals' were off by as large a share or more. A small shift whose initial- and final-state parts nearly cancel can be off by a larger one. A member with unlike atoms of an element gives the sort that its note names. Unless the quantity names an element, that atom can be of another element from one member to the next, as the one that binds comes first. Outside metals each face has its own zero, its vacuum level, so a change of binding energy between faces includes that of their potentials, and spectra wouldn't show it as it stands. Members can differ in their site and coverage, and their own records have the known errors."], "members": [{"member": "Si(100)-(2×1), with one Cl on each dimer atom", "note": "1s of C in CF2, bonded to 2 F, and to 2 Si of the surface", "r²SCAN": 292.9, "HSE06": 293.09, "PBEsol": 292.87}, {"member": "Si(100)-(2×1), with one F on each dimer atom", "note": "1s of C in CF2, bonded to 2 F, and to 2 Si of the surface", "r²SCAN": 293.61, "HSE06": 293.83, "PBEsol": 293.6}, {"member": "Si(100)-(2×1), with one H on each dimer atom", "note": "1s of C in CHF2, bonded to H and 2 F, and to Si of the surface", "r²SCAN": 293.04, "HSE06": 293.16, "PBEsol": 292.95}, {"member": "Si(100)-(2×1), with one NH₂ and one H on each dimer, and every NH₂ on the same side of the row", "note": "1s of C in CHF2, bonded to H and 2 F, and to N of the surface; its own record has a doubt. Its energy was slow to settle, probably as electrons drifted into a level that the hole pulls down, so every functional's value may include some or all of that transfer.", "r²SCAN": 294.52, "HSE06": 294.72, "PBEsol": 294.29}, {"member": "Si(100)-(2×1), with one OH and one H on each dimer, and every OH on the same side of the row", "note": "1s of C in CHF2, bonded to H and 2 F, and to O of the surface; its own record has a doubt. Its energy was slow to settle, probably as electrons drifted into a level that the hole pulls down, so every functional's value may include some or all of that transfer.", "r²SCAN": 295.39, "HSE06": 295.57, "PBEsol": 295.14}], "agreement": {"margin": 0.1, "all methods": {"on_each_member's_sign": {"agree": 5, "disagree": 0}, "on_each_pair's_order": {"agree": 9, "disagree": 0, "too_close_to_tell": 1}}, "HSE06 against r²SCAN": {"on_each_member's_sign": {"agree": 5, "disagree": 0}, "on_each_pair's_order": {"agree": 9, "disagree": 0, "too_close_to_tell": 1}, "mean_difference": 0.182, "mean_absolute_difference_as_percent_of_the_mean_size": 0.1, "mean_absolute_difference_in_changes_between_members_as_percent_of_their_mean_size": 3.4}, "PBEsol against r²SCAN": {"on_each_member's_sign": {"agree": 5, "disagree": 0}, "on_each_pair's_order": {"agree": 9, "disagree": 0, "too_close_to_tell": 1}, "mean_difference": -0.122, "mean_absolute_difference_as_percent_of_the_mean_size": 0.0, "mean_absolute_difference_in_changes_between_members_as_percent_of_their_mean_size": 10.5}}}, {"quantity": "shift from free CF2's C bonded to 2 F, in eV", "methods_and_checks": ["Plane-wave PAW DFT in VASP 6.6.1, as the difference of total energies with and without a core hole, corrected on a surface for the hole's periodic images. Each functional takes the same structure, which r²SCAN+rVV10 in our DFT code relaxed, mostly from a learned potential's proposal. Each element's binding energies are tied to one measured line, so the functionals' agreement on their size shows little, and it's their changes between members that test them. The runs have a frozen core, and on our test molecules r²SCAN's 2p shifts of Al, Si, P and S were on average 6 to 7% larger than all-electron PySCF's, by up to 0.6 eV, and some metals' were off by as large a share or more. A small shift whose initial- and final-state parts nearly cancel can be off by a larger one. A member with unlike atoms of an element gives the sort that its note names. Unless the quantity names an element, that atom can be of another element from one member to the next, as the one that binds comes first. Outside metals each face has its own zero, its vacuum level, so a change of binding energy between faces includes that of their potentials, and spectra wouldn't show it as it stands. Members can differ in their site and coverage, and their own records have the known errors."], "members": [{"member": "Si(100)-(2×1), with one Cl on each dimer atom", "note": "1s of C in CF2, bonded to 2 F, and to 2 Si of the surface; counted from free CF2's C bonded to 2 F", "r²SCAN": -5.3, "HSE06": -5.48, "PBEsol": -5.24}, {"member": "Si(100)-(2×1), with one F on each dimer atom", "note": "1s of C in CF2, bonded to 2 F, and to 2 Si of the surface; counted from free CF2's C bonded to 2 F", "r²SCAN": -4.59, "HSE06": -4.73, "PBEsol": -4.52}, {"member": "Si(100)-(2×1), with one H on each dimer atom", "note": "1s of C in CHF2, bonded to H and 2 F, and to Si of the surface; counted from free CF2's C bonded to 2 F", "r²SCAN": -5.15, "HSE06": -5.4, "PBEsol": -5.16}, {"member": "Si(100)-(2×1), with one NH₂ and one H on each dimer, and every NH₂ on the same side of the row", "note": "1s of C in CHF2, bonded to H and 2 F, and to N of the surface; counted from free CF2's C bonded to 2 F; its own record has a doubt. Its energy was slow to settle, probably as electrons drifted into a level that the hole pulls down, so every functional's value may include some or all of that transfer.", "r²SCAN": -3.68, "HSE06": -3.84, "PBEsol": -3.83}, {"member": "Si(100)-(2×1), with one OH and one H on each dimer, and every OH on the same side of the row", "note": "1s of C in CHF2, bonded to H and 2 F, and to O of the surface; counted from free CF2's C bonded to 2 F; its own record has a doubt. Its energy was slow to settle, probably as electrons drifted into a level that the hole pulls down, so every functional's value may include some or all of that transfer.", "r²SCAN": -2.81, "HSE06": -3.0, "PBEsol": -2.97}], "agreement": {"margin": 0.1, "all methods": {"on_each_member's_sign": {"agree": 5, "disagree": 0}, "on_each_pair's_order": {"agree": 9, "disagree": 0, "too_close_to_tell": 1}}, "HSE06 against r²SCAN": {"on_each_member's_sign": {"agree": 5, "disagree": 0}, "on_each_pair's_order": {"agree": 9, "disagree": 0, "too_close_to_tell": 1}, "mean_difference": -0.184, "mean_absolute_difference_as_percent_of_the_mean_size": 4.3, "mean_absolute_difference_in_changes_between_members_as_percent_of_their_mean_size": 3.9}, "PBEsol against r²SCAN": {"on_each_member's_sign": {"agree": 5, "disagree": 0}, "on_each_pair's_order": {"agree": 9, "disagree": 0, "too_close_to_tell": 1}, "mean_difference": -0.038, "mean_absolute_difference_as_percent_of_the_mean_size": 2.1, "mean_absolute_difference_in_changes_between_members_as_percent_of_their_mean_size": 10.4}}}, {"quantity": "F 1s binding energy from the clean face's vacuum level, in eV", "methods_and_checks": ["Plane-wave PAW DFT in VASP 6.6.1, as the difference of total energies with and without a core hole, corrected on a surface for the hole's periodic images. Each functional takes the same structure, which r²SCAN+rVV10 in our DFT code relaxed, mostly from a learned potential's proposal. Each element's binding energies are tied to one measured line, so the functionals' agreement on their size shows little, and it's their changes between members that test them. The runs have a frozen core, and on our test molecules r²SCAN's 2p shifts of Al, Si, P and S were on average 6 to 7% larger than all-electron PySCF's, by up to 0.6 eV, and some metals' were off by as large a share or more. A small shift whose initial- and final-state parts nearly cancel can be off by a larger one. A member with unlike atoms of an element gives the sort that its note names. Unless the quantity names an element, that atom can be of another element from one member to the next, as the one that binds comes first. Outside metals each face has its own zero, its vacuum level, so a change of binding energy between faces includes that of their potentials, and spectra wouldn't show it as it stands. Members can differ in their site and coverage, and their own records have the known errors."], "members": [{"member": "Si(100)-(2×1), with one Cl on each dimer atom", "note": "1s of F in CF2, bonded to C", "r²SCAN": 691.44, "HSE06": 691.43, "PBEsol": 691.41}, {"member": "Si(100)-(2×1), with one F on each dimer atom", "note": "1s of F in CF2, bonded to C", "r²SCAN": 692.12, "HSE06": 692.14, "PBEsol": 692.11}, {"member": "Si(100)-(2×1), with one H on each dimer atom", "note": "1s of F in CHF2, bonded to C", "r²SCAN": 691.27, "HSE06": 691.23, "PBEsol": 691.26}, {"member": "Si(100)-(2×1), with one NH₂ and one H on each dimer, and every NH₂ on the same side of the row", "note": "1s of F in CHF2, bonded to C", "r²SCAN": 691.04, "HSE06": 691.03, "PBEsol": 691.0}, {"member": "Si(100)-(2×1), with one OH and one H on each dimer, and every OH on the same side of the row", "note": "1s of F in CHF2, bonded to C", "r²SCAN": 691.4, "HSE06": 691.39, "PBEsol": 691.35}], "agreement": {"margin": 0.1, "all methods": {"on_each_member's_sign": {"agree": 5, "disagree": 0}, "on_each_pair's_order": {"agree": 8, "disagree": 0, "too_close_to_tell": 2}}, "HSE06 against r²SCAN": {"on_each_member's_sign": {"agree": 5, "disagree": 0}, "on_each_pair's_order": {"agree": 9, "disagree": 0, "too_close_to_tell": 1}, "mean_difference": -0.01, "mean_absolute_difference_as_percent_of_the_mean_size": 0.0, "mean_absolute_difference_in_changes_between_members_as_percent_of_their_mean_size": 5.2}, "PBEsol against r²SCAN": {"on_each_member's_sign": {"agree": 5, "disagree": 0}, "on_each_pair's_order": {"agree": 8, "disagree": 0, "too_close_to_tell": 2}, "mean_difference": -0.028, "mean_absolute_difference_as_percent_of_the_mean_size": 0.0, "mean_absolute_difference_in_changes_between_members_as_percent_of_their_mean_size": 4.7}}}, {"quantity": "shift from free CF2's F bonded to C, in eV", "methods_and_checks": ["Plane-wave PAW DFT in VASP 6.6.1, as the difference of total energies with and without a core hole, corrected on a surface for the hole's periodic images. Each functional takes the same structure, which r²SCAN+rVV10 in our DFT code relaxed, mostly from a learned potential's proposal. Each element's binding energies are tied to one measured line, so the functionals' agreement on their size shows little, and it's their changes between members that test them. The runs have a frozen core, and on our test molecules r²SCAN's 2p shifts of Al, Si, P and S were on average 6 to 7% larger than all-electron PySCF's, by up to 0.6 eV, and some metals' were off by as large a share or more. A small shift whose initial- and final-state parts nearly cancel can be off by a larger one. A member with unlike atoms of an element gives the sort that its note names. Unless the quantity names an element, that atom can be of another element from one member to the next, as the one that binds comes first. Outside metals each face has its own zero, its vacuum level, so a change of binding energy between faces includes that of their potentials, and spectra wouldn't show it as it stands. Members can differ in their site and coverage, and their own records have the known errors."], "members": [{"member": "Si(100)-(2×1), with one Cl on each dimer atom", "note": "1s of F in CF2, bonded to C; counted from free CF2's F bonded to C", "r²SCAN": -4.05, "HSE06": -4.04, "PBEsol": -4.12}, {"member": "Si(100)-(2×1), with one F on each dimer atom", "note": "1s of F in CF2, bonded to C; counted from free CF2's F bonded to C", "r²SCAN": -3.37, "HSE06": -3.32, "PBEsol": -3.42}, {"member": "Si(100)-(2×1), with one H on each dimer atom", "note": "1s of F in CHF2, bonded to C; counted from free CF2's F bonded to C", "r²SCAN": -4.22, "HSE06": -4.23, "PBEsol": -4.27}, {"member": "Si(100)-(2×1), with one NH₂ and one H on each dimer, and every NH₂ on the same side of the row", "note": "1s of F in CHF2, bonded to C; counted from free CF2's F bonded to C", "r²SCAN": -4.45, "HSE06": -4.44, "PBEsol": -4.52}, {"member": "Si(100)-(2×1), with one OH and one H on each dimer, and every OH on the same side of the row", "note": "1s of F in CHF2, bonded to C; counted from free CF2's F bonded to C", "r²SCAN": -4.09, "HSE06": -4.07, "PBEsol": -4.18}], "agreement": {"margin": 0.1, "all methods": {"on_each_member's_sign": {"agree": 5, "disagree": 0}, "on_each_pair's_order": {"agree": 8, "disagree": 0, "too_close_to_tell": 2}}, "HSE06 against r²SCAN": {"on_each_member's_sign": {"agree": 5, "disagree": 0}, "on_each_pair's_order": {"agree": 9, "disagree": 0, "too_close_to_tell": 1}, "mean_difference": 0.016, "mean_absolute_difference_as_percent_of_the_mean_size": 0.5, "mean_absolute_difference_in_changes_between_members_as_percent_of_their_mean_size": 5.6}, "PBEsol against r²SCAN": {"on_each_member's_sign": {"agree": 5, "disagree": 0}, "on_each_pair's_order": {"agree": 8, "disagree": 0, "too_close_to_tell": 2}, "mean_difference": -0.066, "mean_absolute_difference_as_percent_of_the_mean_size": 1.6, "mean_absolute_difference_in_changes_between_members_as_percent_of_their_mean_size": 4.3}}}, {"quantity": "shift from the substrate's own line, of a surface atom that the species has changed, in eV", "methods_and_checks": ["Plane-wave PAW DFT in VASP 6.6.1, as the difference of total energies with and without a core hole, corrected on a surface for the hole's periodic images. Each functional takes the same structure, which r²SCAN+rVV10 in our DFT code relaxed, mostly from a learned potential's proposal. Each element's binding energies are tied to one measured line, so the functionals' agreement on their size shows little, and it's their changes between members that test them. The runs have a frozen core, and on our test molecules r²SCAN's 2p shifts of Al, Si, P and S were on average 6 to 7% larger than all-electron PySCF's, by up to 0.6 eV, and some metals' were off by as large a share or more. A small shift whose initial- and final-state parts nearly cancel can be off by a larger one. A member with unlike atoms of an element gives the sort that its note names. Unless the quantity names an element, that atom can be of another element from one member to the next, as the one that binds comes first. Outside metals each face has its own zero, its vacuum level, so a change of binding energy between faces includes that of their potentials, and spectra wouldn't show it as it stands. Members can differ in their site and coverage, and their own records have the known errors."], "members": [{"member": "Si(100)-(2×1), with one Cl on each dimer atom", "note": "2p3/2 of surface Si bonded to Cl and 2 Si, and to C of the species", "r²SCAN": 0.97, "HSE06": 0.96, "PBEsol": 0.84}, {"member": "Si(100)-(2×1), with one F on each dimer atom", "note": "2p3/2 of surface Si bonded to F and 2 Si, and to C of the species", "r²SCAN": 1.32, "HSE06": 1.31, "PBEsol": 1.17}, {"member": "Si(100)-(2×1), with one H on each dimer atom", "note": "2p3/2 of surface Si bonded to 3 Si, and to C of the species", "r²SCAN": 0.35, "HSE06": 0.36, "PBEsol": 0.3}], "agreement": {"margin": 0.1, "all methods": {"on_each_member's_sign": {"agree": 3, "disagree": 0}, "on_each_pair's_order": {"agree": 3, "disagree": 0}}, "HSE06 against r²SCAN": {"on_each_member's_sign": {"agree": 3, "disagree": 0}, "on_each_pair's_order": {"agree": 3, "disagree": 0}, "mean_difference": -0.00333, "mean_absolute_difference_as_percent_of_the_mean_size": 1.1, "mean_absolute_difference_in_changes_between_members_as_percent_of_their_mean_size": 2.1}, "PBEsol against r²SCAN": {"on_each_member's_sign": {"agree": 3, "disagree": 0}, "on_each_pair's_order": {"agree": 3, "disagree": 0}, "mean_difference": -0.11, "mean_absolute_difference_as_percent_of_the_mean_size": 12.5, "mean_absolute_difference_in_changes_between_members_as_percent_of_their_mean_size": 10.3}}}]}